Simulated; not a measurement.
{"formula": "SrYIrO6", "space_group": "P-31c", "property": "band gap", "method": {"name": "HSE06, without phonons or spin–orbit coupling", "program": "dft", "known_error": "In our one test on a magnet of a 4d or 5d metal HSE06's gap was about 2 eV wider than the measured one, and in 44 magnetic insulators of 3d metals it missed by 0.7 eV on average."}, "notes": ["HSE06 with spin–orbit coupling isn't set up here for magnets.", "Spin–orbit coupling, which is left out, may change this gap.", "An atomic sphere holds only a third to three quarters of a 4d or 5d ion's spin.", "The remaining notes are on the crystal's structure and ground state.", "Without a U, r²SCAN can turn an insulating oxide or halide with moments into a metal.", "The magnetic orders were compared without spin–orbit coupling, which is strong on Ir, and can change which is lowest.", "r²SCAN can give a metal moments that are too large, or that the real one lacks, and can choose the wrong order."], "caution": "Some of these results are doubtful; see the notes after them.", "values": {"band_gap_eV": 0.45, "gap_type": "direct", "valence_top_at": "Γ", "conduction_bottom_at": "Γ", "least_direct_gap_eV": 0.45, "band_gap_with_spin_orbit_eV": null, "sizes_of_the_largest_moments_within_atomic_spheres_μB": {"Ir": 0.8, "O": 0.12}}, "structure": {"cell": {"a": 5.551, "c": 10.167}, "sites": [["Sr", "2b", 0, 0, 0], ["Y", "2c", "1/3", "2/3", 0.25], ["Ir", "2d", "2/3", "1/3", 0.25], ["O", "12i", 0.0463, 0.3907, 0.644]], "relaxed_in": "r²SCAN", "starting_structure": "a calculated one from the Alexandria database"}, "ground_state": {"method": "r²SCAN", "program": "dft", "energy_above_hull_meV_per_atom": 116, "band_gap_eV": 0.0, "band_gap_with_spin_orbit_eV": 0.0, "magnetic_order": "ferromagnetic"}, "notes_on_the_results": {"notes": ["Both edges belong to the majority spin.", "HSE06 can hold up moments and open a false gap in a compound of a 4d or 5d metal that is really a metal, as many ruthenates and molybdates are.", "The remaining notes are on the crystal's structure and ground state.", "The Ir ions lie on a symmetry axis and, by a rough count from the net moment, may have their d level partly filled. Uniform strains that split it led to no clearly lower state, but no run started from a Jahn–Teller distortion that alternates from ion to ion. So r²SCAN could have missed a gap that needs such a distortion, or an order of the orbitals or charges."]}, "run_times": {"this_property": ["HSE06 single point with band energies, 2 runs (18 atoms, 75 k-points, spin-polarised): 89 s (bands at 3 k-points) and 1.7 min (bands at 8 k-points) on 16 vCPUs (AMD EPYC).", "HSE06 single point with band energies (18 atoms, 75 k-points, bands at 8 k-points, spin-polarised): 62 s on 32 vCPUs (AMD EPYC).", "PBEsol+U single point, 6 runs (18 atoms, 12 k-points, spin-polarised): 8 to 12 s each on 4 vCPUs (AMD EPYC), summing to 62 s.", "PBEsol+U search for the lowest filling of the orbitals (18 atoms, 12 k-points, spin-polarised, light settings): 99 s on 4 vCPUs (AMD EPYC).", "Together these used 95 vCPU-minutes."]}}